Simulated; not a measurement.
{"formula": "SrRhOsO6", "space_group": "P312", "property": "altermagnetism and spin splitting", "method": {"name": "r²SCAN", "program": "dft", "known_error": "Its classing of a given order agreed with a second analysis for all 137 antiferromagnets in our tests, so it is as sure as the calculated order and structure."}, "notes": ["In the calculated order, spins are opposed in all of the Os–Os pairs at 5.19 Å and in none at 5.26 Å. The real crystal's pattern can be another.", "The values leave out spin–orbit coupling.", "The remaining notes are on the crystal's structure and ground state.", "The ground state's two gaps alone don't show whether spin–orbit coupling has inverted the bands.", "With spin–orbit coupling a gap in r²SCAN is usually too narrow, unless the bands are inverted, so it needn't be nearer the real one than the gap without.", "The magnetic orders were compared without spin–orbit coupling, which is strong on Os, and can change which is lowest.", "r²SCAN can choose the wrong magnetic order, or give one to a crystal that really has none."], "caution": "The crystal's structure or ground state is in some doubt; see the notes after the results.", "structure": {"cell": {"a": 5.259, "c": 5.188}, "sites": [["Sr", "1a", 0, 0, 0], ["Rh", "1d", "1/3", "2/3", 0.5], ["Os", "1f", "2/3", "1/3", 0.5], ["O", "6l", 0.3905, 0.0122, 0.2976]], "relaxed_in": "r²SCAN", "starting_structure": "a calculated one from the Alexandria database"}, "values": {"is_altermagnet": false, "largest_spin_moment_within_a_sphere_μB": 0.48}, "ground_state": {"method": "r²SCAN", "program": "dft", "energy_above_hull_meV_per_atom": 13, "magnetic_order": "antiferromagnetic"}, "notes_on_the_results": {"notes": ["It isn't an altermagnet, since a translation takes one spin's atoms to the other's, which makes the two spins' bands the same at every k-point. None of the orders that were searched is one.", "The remaining notes are on the crystal's structure and ground state.", "Without a U, the gap in r²SCAN of a compound with moments on an open d shell can be several times too narrow."]}}